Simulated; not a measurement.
{"formula": "Ca4PtAgAu2", "space_group": "R-3m", "property": "optical response and colour of a metal", "method": {"name": "r²SCAN", "program": "dft", "known_error": "In our tests on 21 metals, its reflectance near 633 nm missed the measured one by 4 percentage points in the median, but by 19 to 28 in copper, TiN and AuAl₂, and in an earlier test by 38 in VN."}, "notes": ["The spectrum is that of independent particles, without local fields or spin–orbit coupling. The free electrons' damping isn't calculated, but taken as 0.1 eV. The transitions between bands are smeared by 0.1 eV, and their lifetimes, which would smooth peaks and dips, are left out.", "A reflectance is a flat surface's at normal incidence, and the colour is that of its mirror reflection in daylight. They and ε are means over polarisations. The film is free-standing and has that mean ε, and the sunlight is AM1.5G. The sphere is far smaller than the wavelength, and a value for a range is a mean over photon energy. The dip is the lowest clear local minimum from 390 to 750 nm, and its place is only rough.", "r²SCAN puts the filled d bands of Au too high, so any transitions from them begin too low, in a true metal by some tenths of an eV.", "The lowest plasmon is taken as the first energy at which ε₁ rises through zero with an ε₂ under 2, or under 5 if that zero is sharp. The strongest peak of energy loss can lie far higher. Over 8 eV ε₁ often grazes zero, so the plasmon can be many eV wide, and another zero could have counted. Its energy hasn't been tested against measurement."], "structure": {"cell": {"a": 5.079, "c": 24.794}, "sites": [["Ca", "6c", 0, 0, 0.12], ["Ca", "6c", 0, 0, 0.3702], ["Pt", "3a", 0, 0, 0], ["Ag", "3b", 0, 0, 0.5], ["Au", "6c", 0, 0, 0.2452]], "relaxed_in": "r²SCAN", "starting_structure": "a calculated one from the Alexandria database"}, "values": {"unscreened_plasma_energy_of_free_electrons_eV": 5.64, "least_unscreened_plasma_energy_over_polarisations_eV": 5.58, "polarisation_of_plasmon_and_onset": "none, as they are those of the mean ε", "lowest_plasmon_eV": 10.71, "interband_onset_eV": null, "reflectance_percent": {"450 nm": 46, "550 nm": 63, "633 nm": 56, "650 nm": 53}, "permittivity_at_633_nm": {"ε1": -4.5, "ε2": 15}, "dip_in_reflectance": {"wavelength_nm": 670, "reflectance_percent": 51}, "interband_ε2": {"0.5 eV": 33, "0.75 eV": 8.6, "1 eV": 4.9, "1.25 eV": 7.1, "1.5 eV": 9.6, "2 eV": 14, "3 eV": 6.7, "5 eV": 5.2}, "plasmonic_quality_−ε1/ε2_at_633_nm": 0.31, "colour_CIELAB": {"L*": 82, "a*": -5, "b*": 13, "C*": 14}, "sunlight_absorbed_by_an_opaque_piece_percent": 35, "daylight_through_a_10_nm_film_percent": 40, "width_of_hyperbolic_range_eV": 0.0, "absorption_of_a_small_sphere_in_water_um2_per_um3": {"400 to 700 nm": 32, "700 to 1350 nm": 8.9}, "mean_interband_ε2_from_800_to_2500_nm": 9.7}, "ground_state": {"method": "r²SCAN", "program": "dft", "energy_above_hull_meV_per_atom": 39, "magnetic_order": "none"}, "notes_on_the_results": {"notes": ["The free electrons' plasma energy is 5.64 eV (5.7 across c and 5.6 along c). The mean ε₁ first rises through zero at 4.13 eV, but with an ε₂ of 2.9 that is too damped to count as a plasmon. With such a loss a zero counts only if its width is under a fifth of its energy, and this one's width is 1.59 eV. The lowest zero that is sharp, or has little loss, is the plasmon at 10.71 eV. By axis, the lowest plasmons are: none under 8 eV (a zero at 4.13 eV is too damped) across c and 7.46 eV (a zero at 4.13 eV is too damped) along c.", "Up to 8 eV, the mean ε₂ of the transitions between bands has local peaks of 14 at 2.0 eV and 5.4 at 5.1 eV. It is already over 1 at 0.3 eV, the lowest energy that is looked at, so no onset is given. A clear window, in which it stays under 1 just above the plasmon, is looked for only where the plasmon lies under 5 eV.", "Between 0.5 and 5 eV, a small sphere of it in water absorbs with its most prominent peak at 3.72 eV, where its cross-section for each volume is 88 μm² per μm³ and ε is −2.0 + 3.7i for the polarisation that absorbs most. The sphere's plasmon needs ε₁ near −3.5 and a small ε₂.", "From 5.24 eV to 5.30 eV, ε₁ is negative for one polarisation and positive for another. But to count as hyperbolic it has to be larger in size than ε₂ in both, and no such range is 0.05 eV wide. Within that stretch it comes nearest at 5.26 eV, where ε is −0.13 + 5.3i across c and 0.13 + 5.0i along c."]}, "run_times": {"this_property": ["r²SCAN single point with independent-particle optics (8 atoms, 392 k-points, 137 bands, k·p interpolation between the k-points): 86 s on 4 vCPUs (AMD EPYC)."]}}